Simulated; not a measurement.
{"formula": "Cu3SbF12", "space_group": "Im-3m", "property": "magnetic ground state among collinear orders", "method": {"name": "r²SCAN", "program": "dft", "known_error": "On oxides and halides that come out as metals without a U in our tests, it told rightly whether a magnet has a net moment or is an antiferromagnet in 25 of 44, and gave moments to 32 of 38 that have no magnetic order. Its competing phases and elements may have used one too. Put on one zero, their energies agreed within 0.13 meV per atom in nine of ten, but about one magnetic run in fifty ended in another state."}, "notes": ["The moments are spins alone, and a site's is that within a sphere whose radius is about 0.4 of its atom's shortest bond.", "The values with spin–orbit coupling rest on a further run, with no atom moved and the spins started along c. All the others leave it out.", "Without a U, r²SCAN can turn an insulating oxide or halide with moments into a metal.", "r²SCAN can give a metal moments that are too large, or that the real one lacks, and can choose the wrong order."], "caution": "Some of these results are doubtful; see the notes after them.", "values": {"magnetic_order": "antiferromagnetic", "kind_of_order_is_decided_in_this_method": true, "net_moment_μB_per_formula_unit": 0.0, "site_moments_μB": {"Cu": [0.87, -0.87]}, "with_spin_orbit": {"sizes_of_spin_moments_μB": {"Cu": 0.87}}, "without_it_on_the_same_k_points": {"sizes_of_spin_moments_μB": {"Cu": 0.87}}, "list_of_orders": [{"order": "the ground state's order (spins opposed in all of the Cu–Cu pairs at 3.88 Å)", "energy_meV_per_magnetic_atom": -141}, {"order": "spins opposed in 2/3 of the Cu–Cu pairs at 3.88 Å", "energy_meV_per_magnetic_atom": -100}, {"order": "spins opposed in 1/3 of the Cu–Cu pairs at 3.88 Å", "energy_meV_per_magnetic_atom": -45}, {"order": "parallel spins", "energy_meV_per_magnetic_atom": 0}]}, "structure": {"cell": {"a": 7.748}, "sites": [["Cu", "6b", 0, 0.5, 0.5], ["Sb", "2a", 0, 0, 0], ["F", "12d", 0.25, 0, 0.5], ["F", "12e", 0.242, 0, 0]], "relaxed_in": "r²SCAN", "starting_structure": "a calculated one from the Materials Project"}, "ground_state": {"method": "r²SCAN", "program": "dft", "energy_above_hull_meV_per_atom": 71}, "notes_on_the_results": {"notes": ["By their coarse meshes of k-points, the list's energies can be several meV off.", "Spins are opposed in all of the Cu–Cu pairs at 3.87 Å and in none at 5.48 Å. The spins form alternating (111) layers, 2.2 Å apart. The pairs that F bridges at over 140° are Cu–F–Cu at 3.87 Å (180°), all opposed.", "This is the lowest state found from five collinear starts. The list's distances and energies, per Cu, are from rougher runs with fewer k-points, on the structure relaxed from parallel spins. With the two compared states relaxed and with the full k-points, this state lies 142 meV per Cu below parallel spins. The list leaves out the state without moments, which lies at +102.", "The ground state's Fermi level lies about 0.2 eV below a gap of about 0.6 eV, with 2 holes between them for every 32 atoms."]}}